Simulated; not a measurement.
{"formula": "LiNiAsO4", "space_group": "Imma", "property": "effective masses", "method": {"name": "r²SCAN+U without spin–orbit coupling or phonons, as the bare bands' conductivity masses, averaged over each edge's carriers at 300 K", "program": "The DFT code and BoltzTraP2 26.3.1", "known_error": "We have no test on magnets, whose masses depend strongly on the functional and the U."}, "notes": ["A carrier's mass is the harmonic mean over directions.", "The distance to the next band is the least at one k-point, among the states within 0.1 eV of the edge.", "The moments are held in their order, which a real crystal may have lost at 300 K. Another order, even of nearly the same energy, can halve or double a heavy mass.", "These masses can depend strongly on the U, and with the same U two codes differed by a quarter in one of our tests. Real carriers in such a crystal may hop as small polarons, which are left out.", "The remaining notes are on the crystal's structure and ground state.", "In our tests on oxides of divalent Mn or Ni, the gap in r²SCAN with a U was mostly too narrow, by up to 1.8 eV.", "r²SCAN+U can choose the wrong magnetic order, or give one to a crystal that really has none."], "structure": {"cell": {"a": 5.684, "b": 5.87, "c": 8.092}, "sites": [["Li", "4c", 0.25, 0.25, 0.25], ["Ni", "4a", 0, 0, 0], ["As", "4e", 0, 0.25, 0.6304], ["O", "8h", 0, 0.0103, 0.7462], ["O", "8i", 0.2436, 0.25, 0.504]], "relaxed_in": "r²SCAN+U (U = 2.4 eV on Ni)", "starting_structure": "a calculated one from the Materials Project"}, "values": {"electron_mass_mₑ": 0.43, "electron_masses_by_direction_mₑ": {"along a": 0.38, "along b": 0.46, "along c": 0.47}, "electron_density_of_states_mass_mₑ": 0.43, "effective_density_of_conduction_states_at_300_K_per_cm3": 7e+18, "distance_to_the_next_conduction_band_of_its_spin_eV": 0.35, "hole_mass_mₑ": 2.6, "hole_masses_by_direction_mₑ": {"along b": 1.6, "along a": 2.1, "along c": 15}, "hole_density_of_states_mass_mₑ": 3.6, "effective_density_of_valence_states_at_300_K_per_cm3": 1.7e+20, "distance_to_the_next_valence_band_of_its_spin_eV": 0.09}, "ground_state": {"method": "r²SCAN+U", "program": "dft", "energy_above_hull_meV_per_atom": 2, "magnetic_order": "antiferromagnetic"}, "notes_on_the_results": {"notes": ["The magnetic cell is twice as large as the crystal's primitive cell. That folds the bands, so the next band can be the same one, brought from another wavevector."]}, "run_times": {"this_property": ["r²SCAN+U single point with band energies, 6 runs (28 atoms, 150 k-points, spin-polarised): from 28 s (bands at 45 k-points) to 2.1 min (bands at 320 k-points) on 16 vCPUs (Intel Xeon), summing to 6.7 min.", "BoltzTraP2, band interpolation and Boltzmann transport (28 atoms, 16 bands, 507 irreducible k-points): 21 s on 4 vCPUs (AMD EPYC).", "Together these used 1.8 vCPU-hours."]}}